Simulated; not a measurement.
{"title": "A matched pair for the selective deposition of Ga₂O₃: GaMe₃, with SiMe₃(NMe₂) as the inhibitor, on Mo(110) and on HfO₂", "precursor": "GaMe₃ [trimethylgallium]", "inhibitor": "SiMe₃(NMe₂) [(dimethylamino)trimethylsilane]", "co-reactant": "H₂O [water]", "series": ["Selective deposition: each precursor, after SiMe₃(NMe₂) [(dimethylamino)trimethylsilane], on two surfaces. The first is bare Mo(110), and the second is amorphous HfO₂ with 6.7 OH per nm²"], "method": "Plane-wave PAW DFT, on periodic slabs. Learned potentials quenched any glass and proposed the poses and paths, and r²SCAN+rVV10 refined the lowest, so it gives the structures, bond lengths and charges. The other functionals' energies are single points on those structures, with hybrids only where the slab has a gap. A lower pose or path may exist, and only a few sorts of first reaction were searched. On a layer those were up to three sorts at what is left of the surface, and one attack on the inhibitor.", "known_errors": "Such calculations failed our test of whether they predict a measured selectivity. A kinetic rule, which we fixed beforehand, turned their energies into a call of growth on one surface, on the other, or with no selectivity. It was right for 22 of 50 published cases (44%), where always saying “no selectivity” is right for 25. Of the 25 selective cases it got 6 and had 3 backwards, and it called 9 of the other 25 selective. Where all the functionals agreed it was right for 19 of 38. On 24 further cases it got 11, as does that same guess. This tests the slabs, the energies and that rule together, and says nothing of any one energy's accuracy. The simpler comparisons of rates that are given here weren't tested themselves, and neither they nor the methods' agreement should be read as a forecast of whether or where a film grows. Each surface is one small, ideal patch, which is taken to stay as it is. A rate is that of the most reactive site that was found, however scarce, so a face with few such sites can seem as reactive as one with many. Steps, grain boundaries, dirt, later reactions, the precursor's decomposition in the gas and the growth of nuclei are left out, so a ratio of first steps' rates isn't a film's selectivity. This method's transition states missed our check against measurements: r²SCAN+rVV10 put 18 of 19, mostly of small molecules on silicon and metals, lower against the gas than experiments do, and was off by 0.38 eV on average (76% of their mean size, or 3.7 decades in a rate at 250 °C), and rev-vdW-DF2 by 0.30 eV (59%). A second check judged r²SCAN+rVV10's mean errors by pass marks that we fixed beforehand. Its measurements are mostly of small molecules, and its desorptions mostly of weakly bound ones, near 200 K. The 55 free-energy barriers to desorption from metals were 22% off, mostly too high, which passes, but is no better than guessing one value for all (rev-vdW-DF2 was 30% off, mostly too low, and misses). Without Au and Ag r²SCAN+rVV10's error is 32%, which would miss. The 31 on bare oxides and graphite were 18% off, which passes (rev-vdW-DF2 was 29% off, and misses). The 20 prefactors of desorption were 1.5 decades off, mostly too high, which only just passes, but is no better than guessing one value for all. The 16 free-energy barriers to a first reaction on metals were 26% off, mostly too low, which misses (rev-vdW-DF2 was 26% off, mostly too low, and misses). The 14 free-energy barriers to a layer's decomposition on metals were 51% off, mostly too high, which misses, and is no better than guessing one value for all (rev-vdW-DF2 was 50% off, and misses). The worst was four times too high, in a perfect layer that left its fragments no free site, and 3 more layers gave no value. The 10 chances that a precursor reacts at a collision were 4.2 decades off, too high in 8, which misses, and is no better than guessing one value for all (rev-vdW-DF2 was 4.0 decades off, too high in 8, and misses). About half of those references are our estimates from the dose that saturates a face, whereas the calculation is for its best site. The 12 chances that H₂ or CH₄ reacts at a collision with a metal were 1.6 decades off, too high in 12, which passes (rev-vdW-DF2 was 1.0 decades off, too high in 10, and passes). The 43 full layers' densities were 27% off, which misses. On metals the outcome was right for 42 of 43 molecules that react on heating, and 18 of 27 that leave whole, which misses. Another 5 of its slowest cases hadn't ended. No rate was checked for a precursor of Mo, Ru or Hf, on a native oxide, or for any precursor on a layer.", "definitions": "Energies are electronic ones, in eV, with no zero-point term. A binding energy, a top and a reaction energy count from the surface and the molecule apart, and are negative where they lie lower. A reaction's top is its highest saddle, or what stands in for one, and its products may lie higher still. Its barrier is that top above the whole molecule's bound state, as it's given. No barrier was searched between that state and the gas or a path's start, so the desorption barrier is taken as the binding's size. A reaction's values are those of the site where its path was followed, and its product may lie lower at another. A table of the fastest reaction's rates takes each method's own fastest at each temperature. But on a layer each reaction's way in from the gas was followed too, and gives the top where it's the harder step. A layer's loss counts from the intact layer, with any co-reactant apart. It's that of one of the better-held molecules, so a weaker one may go sooner, and the last ones later. A method that has no value for it is given r²SCAN+rVV10's in the fates. Those and the uptakes are a freshly dosed layer's, before any co-reactant. A star marks what is bound to the surface, and ·H a molecule or ligand that has taken up a hydrogen.", "rates": {"about": "Rates are by transition-state theory, from each named method's energies on r²SCAN+rVV10's structures, with a value for each temperature. The spread is the range of the methods' logarithms. rev-vdW-DF2 and optB88-vdW are close kin, so their agreement shows little. Gases are ideal, with their translation, rigid rotation, symmetry number and spin. Calculated vibrations are r²SCAN+rVV10's harmonic ones, of the whole molecule and of the surface's light atoms that it engages. A small imaginary one counts as real, and any under 50 cm⁻¹ is raised to that. Estimated vibrations come from a rule of ours, which turns a gas's rigid motions into soft vibrations and is fitted to calculated ones, so their prefactors are only typical ones. On 919 calculated states, most of them outside that fit, it misses the free energy's thermal part by 12% on average (about 13-fold in a rate at 280 °C), and by far more with bulky ligands, so it's shifted to match a like calculated state where there is one. For a bulky precursor that is bonded or reacting on an insulator's layer, that shift instead comes from fits of ours to how tightly its structure is held, made on about 4,000 calculated states. With each face left out in turn, they miss those states' thermal part by 5% on average (about threefold in a rate at 250 °C). They're less sure in the most crowded states, and at a top that is no saddle. On a conductor's layer the same fits are used, and are less sure, since they were made on insulators. They're corrected there by half of their mean miss on the clean face, for that precursor or else for others. Every site is taken to cover 0.2 nm², to match the calculated one, to ignore its neighbours and to trap each molecule that strikes it while it's empty. Desorption follows from that by detailed balance. “At once” marks a constant over kT/h, about 10¹³ s⁻¹, where this theory fails and no spread is given. A reaction's rate is how fast an unreacted site is converted for good, if that were its only reaction. A product can fall back until its by-product leaves, or until a further step uses it up, which is assumed to take a second. Only the time that a site spends unreacted is counted, so a rate can exceed that step's. A reaction with no barrier, whose product lies below the bound molecule, is taken straight from the gas, with no wait as that molecule, so its rate is an upper limit. A layer's group that leaves as a molecule counts as lost only once it's in the gas. An H atom that splits off an arriving molecule on a metal is assumed not to return. The rate includes the wait for a molecule, so it can't exceed the collisions, and methods that all reach that limit may still differ on the barrier. Tunnelling, other conformers and a weakly bound molecule's free gliding are left out, so the spread isn't the whole error. These are single steps on an ideal face, and not rates of growth.", "celsius": [150, 250, 350], "pressures_Pa": {"precursor": 10, "inhibitor": 100, "co-reactant": 100}}, "surfaces": {"Mo(110)": {"is": "bare Mo(110)", "work_function_eV": {"r²SCAN+rVV10": 4.74}}, "HfO₂": {"is": "amorphous HfO₂ with 6.7 OH per nm²", "note": "This is one patch of 1.2 nm² of one glass, whose sites differ from each other and from other patches'.", "slab's_band_edges_from_the_vacuum_eV": {"r²SCAN+rVV10": {"highest_filled": -5.69, "lowest_empty": -1.4}, "HSE06-D3(BJ)": {"highest_filled": -6.39, "lowest_empty": -1.07}}}}, "precursor_on_the_clean_surfaces": {"Mo(110)": {"cell": "1.12 nm², 64 atoms before the gas, 3×3 k-points and 510 eV", "doubts": ["Some of these results are doubtful; see the notes after them."], "whole_molecule": {"held_by": "3 bonds between its Ga and the face's Mo and 3 bonds between its C and the face's Mo", "shortest_distances_Å": {"its Ga to the face's Mo": 2.7, "its C to the face's Mo": 2.58}, "its_most_stretched_bond": "Ga–C, by 4%", "bader_charge_of_the_bound_molecule_e": -0.54, "binding_energy_eV": {"r²SCAN+rVV10": -1.99, "rev-vdW-DF2": -1.65, "optB88-vdW": -1.59, "spread": "0.40 eV (20%)"}, "vibrations": "calculated", "desorption": {"log10_prefactor_per_second_at_250_C": 19.2, "log10_rate_constant_per_second": {"r²SCAN+rVV10": [-4.3, 0.2, 3.2], "rev-vdW-DF2": [-0.3, 3.5, 6.0], "optB88-vdW": [0.5, 4.1, 6.5], "spread": [4.8, 3.9, 3.3]}}}, "fastest_reaction_by_r²SCAN+rVV10_at_250_C": {"equation": "GaMe₃ → GaMe₂* + Me*", "doubts": ["Some of these results are doubtful; see the notes after them."], "sort": "scission of its Ga–Me bond", "bader_charge_of_the_gas's_atoms_at_its_end_e": -0.86, "reaction_energy_eV": {"r²SCAN+rVV10": -2.89, "rev-vdW-DF2": -2.57, "optB88-vdW": -2.48, "spread": "0.41 eV (14%)"}, "vibrations": "calculated", "notes_on_the_results": {"doubts": ["No barrier was found on the path to its product, so its rate is an upper limit."]}}, "other_reactions": [{"equation": "GaMe₃ → C₃H₈Ga* + H*, by C–H scission", "r²SCAN+rVV10": {"reaction_energy_eV": -2.44}}], "notes_on_the_results": {"doubts": ["The search for poses also met a reacted state (GaMe₃ → GaCH₃* + CH₃* + CH₃*) at about -3.8 eV in r²SCAN+rVV10, below the bound molecule and every product on the surface that is given. No path to it is given, so the molecule may be held more firmly than these values and rates suggest."]}}, "HfO₂": {"cell": "1.19 nm², 105 atoms before the gas, 1×1 k-points and 540 eV", "whole_molecule": {"held_by": "1 bond between its Ga and the face's O", "shortest_distances_Å": {"its Ga to the face's O": 2.06}, "bader_charge_of_the_bound_molecule_e": -0.07, "binding_energy_eV": {"r²SCAN+rVV10": -1.16, "rev-vdW-DF2": -0.89, "optB88-vdW": -1.04, "HSE06-D3(BJ)": -1.23, "ωB97M-V": -1.13, "spread": "0.34 eV (29%)"}, "vibrations": "calculated", "desorption": {"log10_prefactor_per_second_at_250_C": 18.1, "log10_rate_constant_per_second": {"r²SCAN+rVV10": [5.4, 7.8, 9.4], "rev-vdW-DF2": [8.7, 10.5, 11.7], "optB88-vdW": [6.8, 9.0, 10.4], "HSE06-D3(BJ)": [4.5, 7.1, 8.9], "ωB97M-V": [5.8, 8.2, 9.7], "spread": [4.2, 3.4, 2.8]}}}, "fastest_reaction_by_r²SCAN+rVV10_at_250_C": {"equation": "O–H* + GaMe₃ → O–GaMe₂* + CH₄", "sort": "exchange of its Me with the face's O–H", "lengths_at_its_top_Å": {"O–H, parting": 1.25, "Ga–C, parting": 2.21, "H–C, forming": 1.38, "Ga–O, forming": 1.93}, "reaction_energy_with_the_by_product_in_the_gas_eV": {"r²SCAN+rVV10": -2.2, "rev-vdW-DF2": -1.94, "optB88-vdW": -2.05, "HSE06-D3(BJ)": -2.19, "ωB97M-V": -2.09, "spread": "0.26 eV (12%)"}, "desorption_barrier_of_the_by_product_eV": {"r²SCAN+rVV10": 0.21, "rev-vdW-DF2": 0.19, "optB88-vdW": 0.26, "HSE06-D3(BJ)": 0.27, "ωB97M-V": 0.22, "spread": "0.08 eV (38%)"}, "vibrations": "calculated", "log10_prefactor_per_second_at_250_C": 12.1}, "other_reactions": [{"equation": "GaMe₃ → GaMe₂* + Me*", "r²SCAN+rVV10": {"reaction_energy_eV": -0.9}, "notes_on_the_results": {"doubts": ["At 250 °C its product mostly falls back."]}}]}}, "inhibitor_on_the_clean_surfaces": {"Mo(110)": {"cell": "1.12 nm², 64 atoms before the gas, 3×3 k-points and 510 eV", "whole_molecule": {"held_by": "1 bond between its N and the face's Mo", "shortest_distances_Å": {"its N to the face's Mo": 2.45}, "its_most_stretched_bond": "Si–N, by 5%", "bader_charge_of_the_bound_molecule_e": -0.12, "binding_energy_eV": {"r²SCAN+rVV10": -1.33, "rev-vdW-DF2": -1.1, "optB88-vdW": -1.15, "spread": "0.23 eV (17%)"}, "vibrations": "calculated", "desorption": {"log10_prefactor_per_second_at_250_C": 18.6, "log10_rate_constant_per_second": {"r²SCAN+rVV10": [3.2, 6.1, 8.1], "rev-vdW-DF2": [5.9, 8.4, 10.0], "optB88-vdW": [5.3, 7.9, 9.6], "spread": [2.7, 2.3, 1.9]}}}, "fastest_reaction_by_r²SCAN+rVV10_at_250_C": {"equation": "SiMe₃(NMe₂) → C₅H₁₄NSi* + H*, by C–H scission", "doubts": ["Some of these results are doubtful; see the notes after them."], "sort": "scission of one of its C–H bonds", "lengths_at_its_top_Å": {"C–H, parting": 1.43}, "bader_charge_of_the_gas's_atoms_at_its_end_e": -1.11, "reaction_energy_eV": {"r²SCAN+rVV10": -2.35, "rev-vdW-DF2": -2.03, "optB88-vdW": -1.97, "spread": "0.38 eV (16%)"}, "vibrations": "calculated", "log10_prefactor_per_second_at_250_C": 12.0, "notes_on_the_results": {"doubts": ["Its reaction energy is that of a lower form of the product, to which no way was calculated."]}}, "other_reactions": [{"equation": "SiMe₃(NMe₂) → SiC₄H₁₂N* + CH₃*", "doubts": ["Some of these results are doubtful; see the notes after them."], "r²SCAN+rVV10": {"reaction_energy_eV": -2.36}, "notes_on_the_results": {"doubts": ["Its reaction energy is that of a lower form of the product, to which no way was calculated."]}}, {"equation": "SiMe₃(NMe₂) → SiMe₃* + NMe₂*", "doubts": ["Some of these results are doubtful; see the notes after them."], "r²SCAN+rVV10": {"reaction_energy_eV": -2.42}, "notes_on_the_results": {"doubts": ["No path was found.", "On its path the molecule comes near its periodic image, so the values include that contact."]}}]}, "HfO₂": {"cell": "1.19 nm², 105 atoms before the gas, 1×1 k-points and 540 eV", "whole_molecule": {"held_by": "1 bond between its N and the face's Hf", "shortest_distances_Å": {"its N to the face's Hf": 2.73}, "its_most_stretched_bond": "Si–N, by 4%", "bader_charge_of_the_bound_molecule_e": 0.02, "binding_energy_eV": {"r²SCAN+rVV10": -1.17, "rev-vdW-DF2": -0.89, "optB88-vdW": -1.18, "HSE06-D3(BJ)": -1.27, "ωB97M-V": -1.31, "spread": "0.42 eV (36%)"}, "vibrations": "calculated", "desorption": {"log10_prefactor_per_second_at_250_C": 19.3, "log10_rate_constant_per_second": {"r²SCAN+rVV10": [6.9, 9.3, 10.9], "rev-vdW-DF2": [10.4, 12.1, "at once"], "optB88-vdW": [6.9, 9.3, 10.9], "HSE06-D3(BJ)": [5.8, 8.4, 10.1], "ωB97M-V": [5.3, 8.0, 9.8], "spread": [5.1, 4.1, null]}}}, "fastest_reaction_by_r²SCAN+rVV10_at_250_C": {"equation": "O–H* + SiMe₃(NMe₂) → O–SiMe₃* + HNMe₂", "sort": "exchange of its NMe₂ with the face's O–H", "lengths_at_its_top_Å": {"O–H, parting": 1.67, "H–N, forming": 1.04, "Si–O, forming": 1.85}, "reaction_energy_with_the_by_product_in_the_gas_eV": {"r²SCAN+rVV10": -0.96, "rev-vdW-DF2": -0.85, "optB88-vdW": -0.94, "HSE06-D3(BJ)": -1.02, "ωB97M-V": -0.95, "spread": "0.17 eV (18%)"}, "desorption_barrier_of_the_by_product_eV": {"r²SCAN+rVV10": 0.95, "rev-vdW-DF2": 0.84, "optB88-vdW": 1.01, "HSE06-D3(BJ)": 0.97, "ωB97M-V": 0.93, "spread": "0.17 eV (18%)"}, "vibrations": "calculated", "log10_prefactor_per_second_at_250_C": 11.8}, "other_reactions": [{"equation": "SiMe₃(NMe₂) → SiMe₃* + NMe₂*, with further changes of bonds", "doubts": ["Some of these results are doubtful; see the notes after them."], "r²SCAN+rVV10": {"reaction_energy_eV": -1.41}, "notes_on_the_results": {"doubts": ["Bonds other than its own changed too, and the energies include that.", "Its reaction energy is that of a lower form of the product, to which no way was calculated."]}}]}}, "inhibitor_layers": {"Mo(110)": {"form": "a layer of SiC₅H₁₄N from SiMe₃(NMe₂), held by C–Mo and N–Mo bonds (SiMe₃(NMe₂) → SiC₅H₁₄N* + ½ H₂)", "molecules_in_the_cell": 3, "molecules_per_nm2": 2.0, "height_Å": 5.5, "bonds_to_the_face": {"C–Mo": {"for_each_molecule": 2.3, "mean_Å": 2.36}, "N–Mo": {"for_each_molecule": 1.0, "mean_Å": 2.44}}, "share_of_the_face_hidden_from_above": 0.82, "widest_opening_from_above_Å": 1.9, "widest_opening_with_one_missing_Å": 7.2, "energy_of_adding_the_first_eV": {"r²SCAN+rVV10": -1.64, "rev-vdW-DF2": -1.46, "optB88-vdW": -1.42, "spread": "0.22 eV (13%)"}, "loss_by_heat": {"equation": "C₅H₁₄NSi* → CH₂* + C₄H₁₂NSi*", "doubts": ["Only the scission of one of each molecule's Si–C bonds was searched. Its other bonds may part far sooner.", "Some of these results are doubtful; see the notes after them."], "reaction_energy_eV": {"r²SCAN+rVV10": -0.34, "rev-vdW-DF2": -0.27, "optB88-vdW": -0.13, "spread": "0.21 eV (62%)"}, "vibrations": "calculated and estimated", "log10_rate_of_crossing_its_top_per_molecule_per_second": {"r²SCAN+rVV10": [9.5, 10.1, 10.5], "rev-vdW-DF2": [9.8, 10.3, 10.7], "optB88-vdW": [8.6, 9.4, 9.9], "spread": [1.2, 0.9, 0.8]}, "notes_on_the_results": {"doubts": ["By r²SCAN+rVV10 at 250 °C its product mostly falls back, so its rate of crossing is an upper limit on its decomposing by this path.", "In C₅H₁₄NSi* → CH₂* + C₄H₁₂NSi* nothing was followed to the gas. Its products lie where the path ended, which may be far above their lowest places. So the molecule may decompose nearly as fast as it crosses that top."]}}, "loss_by_H₂O": {"equation": "C₅H₁₄NSi* + H₂O → SiMe₃(NMe₂) + OH*", "doubts": ["Some of these results are doubtful; see the notes after them."], "reaction_energy_with_the_by_product_in_the_gas_eV": {"r²SCAN+rVV10": 0.45, "rev-vdW-DF2": 0.39, "optB88-vdW": 0.39, "spread": "0.06 eV (13%)"}, "the_same_with_the_product_settled_to_a_lower_form_which_the_rates_do_not_use_eV": {"r²SCAN+rVV10": -0.12, "rev-vdW-DF2": -0.11, "optB88-vdW": -0.07, "spread": "0.05 eV (42%)"}, "vibrations": "calculated", "log10_rate_per_molecule_per_second": {"r²SCAN+rVV10": [1.1, 1.3, 1.6], "rev-vdW-DF2": [0.4, 0.8, 1.1], "optB88-vdW": [1.3, 1.5, 1.7], "spread": [0.9, 0.7, 0.6]}, "notes_on_the_results": {"doubts": ["This is of H₂O's binding. The face has rearranged under the bound molecule, in that 1 of its Mo–H and 1 of its Mo–C bonds parted. The binding includes that, and no barrier to it was searched for.", "The layer is crowded, in that its weakest molecule gains 0.4 eV less than a lone one in r²SCAN+rVV10. Any one molecule's loss can relieve that, so a fast loss may only thin the layer."]}}}, "HfO₂": {"height_Å": 3.5, "bonds_to_the_face": {"Si–O": {"for_each_molecule": 1.0, "mean_Å": 1.66}}, "share_of_the_face_hidden_from_above": 0.76, "widest_opening_from_above_Å": 3.5, "widest_opening_with_one_missing_Å": 5.1, "face's_protons_left_in_the_cell": {"O–H": 5}, "energy_of_adding_the_first_eV": {"r²SCAN+rVV10": -1.02, "rev-vdW-DF2": -0.89, "optB88-vdW": -1.01, "HSE06-D3(BJ)": -1.08, "ωB97M-V": -1.03, "spread": "0.19 eV (19%)"}, "loss_by_heat": {"equation": "C₃H₉OSi* + H* → C₃H₁₀OSi", "note": "In r²SCAN+rVV10 its top is crossed far faster than this, and the rate is set by the escape of what leaves.", "reaction_energy_with_the_by_product_adsorbed_eV": {"r²SCAN+rVV10": 0.79, "rev-vdW-DF2": 0.72, "optB88-vdW": 0.72, "HSE06-D3(BJ)": 0.78, "ωB97M-V": 0.82, "spread": "0.10 eV (13%)"}, "reaction_energy_with_the_by_product_in_the_gas_eV": {"r²SCAN+rVV10": 2.28, "rev-vdW-DF2": 2.02, "optB88-vdW": 2.25, "HSE06-D3(BJ)": 2.31, "ωB97M-V": 2.36, "spread": "0.34 eV (15%)"}, "vibrations": "calculated", "log10_rate_per_molecule_per_second": {"r²SCAN+rVV10": [-7.8, -2.8, 0.5], "rev-vdW-DF2": [-4.7, -0.3, 2.6], "optB88-vdW": [-7.4, 0.8], "HSE06-D3(BJ)": [-8.2, -3.1, 0.3], "ωB97M-V": [-8.7, -3.6, -0.1]}}, "loss_by_H₂O": {"equation": "C₃H₉OSi* + H₂O → C₃H₁₀OSi + OH*", "reaction_energy_with_the_by_product_in_the_gas_eV": {"r²SCAN+rVV10": 0.47, "rev-vdW-DF2": 0.45, "optB88-vdW": 0.6, "HSE06-D3(BJ)": 0.62, "ωB97M-V": 0.55, "spread": "0.17 eV (36%)"}, "vibrations": "calculated", "log10_rate_per_molecule_per_second": {"r²SCAN+rVV10": [0.6, 1.0, 1.1], "rev-vdW-DF2": [0.1, 0.3, 0.5], "optB88-vdW": [0.1, 0.5, 0.7], "HSE06-D3(BJ)": [-0.7, -0.3, 0.0], "ωB97M-V": [-0.4, 0.3, 0.5], "spread": [1.3, 1.3, 1.1]}}}}, "precursor_on_a_full_layer": {"Mo(110)": {"note": "These take the layer as given, though r²SCAN+rVV10 doesn't show it to stay at 150 or 250 or 350 °C.", "cell": "1.54 nm², with 151 atoms in the slab and its layer, 2×2 k-points and a cutoff of 510 eV", "doubts": ["Some of these results are doubtful; see the notes after them."], "whole_molecule": {"held_by": "no bond or hydrogen bond, going by distances", "shortest_distances_Å": {"its Ga to an inhibitor's H": 2.35}, "height_of_its_Ga_above_the_undisturbed_layer's_highest_heavy_atom_Å": 0.7, "bader_charge_of_the_bound_molecule_e": -0.02, "binding_energy_eV": {"r²SCAN+rVV10": -0.45, "rev-vdW-DF2": -0.35, "optB88-vdW": -0.52, "spread": "0.17 eV (38%)"}, "vibrations": "estimated", "desorption": {"log10_prefactor_per_second_at_250_C": 16.1, "log10_rate_constant_per_second": {"r²SCAN+rVV10": [12.1, 12.8, "at once"], "rev-vdW-DF2": ["at once", "at once", "at once"], "optB88-vdW": [11.3, 12.2, 12.8]}}}, "notes_on_the_results": {"doubts": ["The whole precursor also has a lower state between the inhibitors. In r²SCAN+rVV10 it lies at -0.94 eV from the gas, and a held structure on that way in at -0.45. The rates don't wait in it, and so may be too high where it's cool."]}}, "HfO₂": {"note": "These take the layer as given, though r²SCAN+rVV10 doesn't show it to stay at 350 °C.", "cell": "1.19 nm², with 141 atoms in the slab and its layer, 1×1 k-points and a cutoff of 540 eV", "not_searched": ["The clean face's reaction GaMe₃ → GaMe₂* + Me* wasn't searched here."], "whole_molecule": {"held_by": "bonding of its Ga to the face's O", "shortest_distances_Å": {"its Ga to the face's O": 2.09}, "height_of_its_Ga_above_the_undisturbed_layer's_highest_heavy_atom_Å": -3.3, "bader_charge_of_the_bound_molecule_e": -0.06, "binding_energy_eV": {"r²SCAN+rVV10": -0.8, "rev-vdW-DF2": -0.41, "optB88-vdW": -0.7, "HSE06-D3(BJ)": -0.86, "ωB97M-V": -0.91, "spread": "0.50 eV (62%)"}, "vibrations": "estimated", "desorption": {"log10_rate_constant_per_second": {"r²SCAN+rVV10": [11.9, "at once", "at once"], "rev-vdW-DF2": ["at once", "at once", "at once"], "optB88-vdW": ["at once", "at once", "at once"], "HSE06-D3(BJ)": [11.1, 12.8, "at once"], "ωB97M-V": [10.6, 12.4, "at once"]}}}, "fastest_reaction_by_r²SCAN+rVV10_at_250_C": {"equation": "O–H* + GaMe₃ → O–GaMe₂* + CH₄", "sort": "exchange of its Me with the face's O–H", "lengths_at_its_top_Å": {"O–H, parting": 1.26, "Ga–C, parting": 2.19, "H–C, forming": 1.38, "Ga–O, forming": 1.95}, "reaction_energy_with_the_by_product_in_the_gas_eV": {"r²SCAN+rVV10": -1.63, "rev-vdW-DF2": -1.41, "optB88-vdW": -1.63, "HSE06-D3(BJ)": -1.64, "ωB97M-V": -1.64, "spread": "0.23 eV (14%)"}, "vibrations": "calculated and estimated", "log10_prefactor_per_second_at_250_C": 12.4}, "other_reactions": [{"equation": "O–[C₃H₉Si]* + GaMe₃ → O–GaMe₂* + [C₃H₉Si]Me, where the inhibitor's group is in square brackets", "r²SCAN+rVV10": {"reaction_energy_with_the_by_product_in_the_gas_eV": 0.16}}]}}, "precursor_on_a_layer_with_one_molecule_missing": {"Mo(110)": {"note": "These take the layer as given, though r²SCAN+rVV10 doesn't show it to stay at 150 or 250 or 350 °C.", "cell": "1.54 nm², with 130 atoms in the slab and its layer, 2×2 k-points and a cutoff of 510 eV", "not_searched": ["No further reaction was searched, since in the learned potential the precursor reacts freely with the face itself."], "whole_molecule": {"held_by": "bonding of its Ga to the face's Mo and bonding of its C to the face's Mo", "shortest_distances_Å": {"its Ga to the face's Mo": 2.71}, "height_of_its_Ga_above_the_undisturbed_layer's_highest_heavy_atom_Å": -2.6, "bader_charge_of_the_bound_molecule_e": -0.64, "binding_energy_eV": {"r²SCAN+rVV10": -1.96, "rev-vdW-DF2": -1.66, "optB88-vdW": -1.68, "spread": "0.30 eV (15%)"}, "vibrations": "estimated", "desorption": {"log10_prefactor_per_second_at_250_C": 18.3, "log10_rate_constant_per_second": {"r²SCAN+rVV10": [-4.3, 0.0, 3.0], "rev-vdW-DF2": [-0.7, 2.9, 5.4], "optB88-vdW": [-1.0, 2.7, 5.2], "spread": [3.6, 2.9, 2.4]}}}, "fastest_reaction_by_r²SCAN+rVV10_at_250_C": {"equation": "GaMe₃ → its products* (Ga–C parted)", "doubts": ["Some of these results are doubtful; see the notes after them."], "sort": "the reaction of a pose as DFT relaxed it", "reaction_energy_eV": {"r²SCAN+rVV10": -3.74, "rev-vdW-DF2": -3.41, "optB88-vdW": -3.29, "spread": "0.45 eV (12%)"}, "vibrations": "estimated", "notes_on_the_results": {"doubts": ["No barrier was found on the path to its product, so its rate is an upper limit.", "That nothing hinders its way from the gas is the learned potential's finding alone."]}}}, "HfO₂": {"note": "These take the layer as given, though r²SCAN+rVV10 doesn't show it to stay at 350 °C.", "cell": "1.19 nm², with 129 atoms in the slab and its layer, 1×1 k-points and a cutoff of 540 eV", "not_searched": ["The clean face's reaction GaMe₃ → GaMe₂* + Me* wasn't searched here."], "whole_molecule": {"held_by": "bonding of its Ga to the face's O", "shortest_distances_Å": {"its Ga to the face's O": 2.12}, "height_of_its_Ga_above_the_undisturbed_layer's_highest_heavy_atom_Å": -3.0, "bader_charge_of_the_bound_molecule_e": -0.06, "binding_energy_eV": {"r²SCAN+rVV10": -1.1, "rev-vdW-DF2": -0.83, "optB88-vdW": -1.12, "HSE06-D3(BJ)": -1.16, "ωB97M-V": -1.13, "spread": "0.33 eV (30%)"}, "vibrations": "estimated", "desorption": {"log10_prefactor_per_second_at_250_C": 18.1, "log10_rate_constant_per_second": {"r²SCAN+rVV10": [6.5, 8.7, 10.2], "rev-vdW-DF2": [9.7, 11.3, 12.4], "optB88-vdW": [6.3, 8.6, 10.1], "HSE06-D3(BJ)": [5.7, 8.1, 9.7], "ωB97M-V": [6.1, 8.4, 10.0], "spread": [4.0, 3.2, 2.7]}}}, "fastest_reaction_by_r²SCAN+rVV10_at_250_C": {"equation": "O–H* + GaMe₃ → O–GaMe₂* + CH₄", "sort": "exchange of its Me with the face's O–H", "lengths_at_its_top_Å": {"O–H, parting": 1.23, "Ga–C, parting": 2.21, "H–C, forming": 1.42, "Ga–O, forming": 1.92}, "reaction_energy_with_the_by_product_in_the_gas_eV": {"r²SCAN+rVV10": -2.32, "rev-vdW-DF2": -2.07, "optB88-vdW": -2.3, "HSE06-D3(BJ)": -2.36, "ωB97M-V": -2.3, "spread": "0.29 eV (13%)"}, "desorption_barrier_of_the_by_product_eV": {"r²SCAN+rVV10": 0.26, "rev-vdW-DF2": 0.22, "optB88-vdW": 0.31, "HSE06-D3(BJ)": 0.31, "ωB97M-V": 0.31, "spread": "0.09 eV (35%)"}, "vibrations": "calculated and estimated", "log10_prefactor_per_second_at_250_C": 11.7}, "other_reactions": [{"equation": "O–[C₃H₉Si]* + GaMe₃ → O–GaMe₂* + [C₃H₉Si]Me, where the inhibitor's group is in square brackets", "r²SCAN+rVV10": {"reaction_energy_with_the_by_product_in_the_gas_eV": 0.21}}]}}, "comparison": {"about": "These are calculated steps on ideal slabs, and no forecast of whether or where a film grows, even where the methods agree. A rule that we built on such steps called 22 of 50 published cases of selective deposition rightly (44%), where always saying “no selectivity” gets 25. What follows comes from the same states as the rates above. The precursor's uptake is how often an empty site gains it for at least a second. Where the bound molecule stays that long, every collision is assumed to count, less any that a calculated saddle before that state turns back. Otherwise it's the collisions times the chance of its likeliest reaction that leaves its central atom there. It has a range where a product can fall back or carry that atom off, or where the whole molecule, if it ignored its neighbours, would fill most sites but leaves within a second, as the further step that uses that state up takes a second or no time. Where r²SCAN+rVV10 has a by-product leave within that second, its calculated exit is the further step, and gives no range. By our own criterion the inhibitor stays where a lone molecule takes the layer's form within 100 s at 100 Pa, and then can't return to the gas within a second. A form that loses an H to a metal, or an acidic one to a bare metallic nitride's N or a metal's adsorbed O (whose hop to the metal is assumed), stays instead unless it's over 0.2 eV uphill in free energy, with that H adsorbed or gone as H₂ at 0.1 Pa, and always where we lack the H's energy. The layer is then taken to be complete, unless heat removes one of its molecules, or takes one over the top of a scission on a metal (other than a β hydrogen's), within a second, which may only thin it, and the precursor then has no rate. Nor has it where a form that wouldn't last crosses such a top, or loses one of two fragments other than H, sooner than it returns to the gas. Otherwise, where no form stays the surface is taken to be clean, though a few molecules may still break there, and where only another form does, whose layer wasn't calculated, the precursor has no rate. A layer is full by our own cut-off on what a further molecule gains, and a missing molecule's site is as it was before the inhibitor came. Further bonds, cross-links and reactions of a molecule's leftover ligands are left out, and only a few sorts of loss were searched. A form that has given off a by-product is assumed not to return, though on a hydroxylated oxide it might, by taking a neighbouring OH's proton.", "the_inhibitor's_fate": {"Mo(110)": {"note": "These leave out a possible way of decomposing, which wasn't searched.", "r²SCAN+rVV10": ["thins or decomposes", "thins or decomposes", "thins or decomposes"], "rev-vdW-DF2": ["thins or decomposes", "thins or decomposes", "thins or decomposes"], "optB88-vdW": ["thins or decomposes", "thins or decomposes", "thins or decomposes"]}, "HfO₂": {"r²SCAN+rVV10": ["stays", "stays", "thins or decomposes"], "rev-vdW-DF2": ["stays", "stays", "thins or decomposes"], "optB88-vdW": ["stays", "stays", "thins or decomposes"], "HSE06-D3(BJ)": ["stays", "stays", "thins or decomposes"], "ωB97M-V": ["stays", "stays", "stays"]}}, "log10_of_the_precursor's_uptake_on_Mo(110)_over_that_on_HfO₂": {"without the inhibitor": {"r²SCAN+rVV10": [0.0, 0.2, 0.8], "rev-vdW-DF2": [0.9, 1.8, 2.4], "optB88-vdW": [0.2, 1.0, 1.8], "spread": [0.9, 1.6, 1.6]}}, "at_250_C": {"the inhibitor": "By r²SCAN+rVV10, on Mo(110) the inhibitor thins or decomposes, and on HfO₂ it stays. On Mo(110) heat breaks up a better-held molecule of the layer in very roughly 10^-10 s (C₅H₁₄NSi* → CH₂* + C₄H₁₂NSi*, -0.3 eV), though its fragments may rejoin. What that leaves can differ from the calculated gap. On Mo(110) H₂O removes a better-held molecule of the layer in about 10^-1 s (C₅H₁₄NSi* + H₂O → SiMe₃(NMe₂) + OH*, +0.4 eV), which may only thin it, as it's crowded. What that leaves can differ from the calculated gap. On HfO₂ heat removes a better-held molecule of the layer in about 10^3 s (C₃H₉OSi* + H* → C₃H₁₀OSi, +2.3 eV). What that leaves can differ from the calculated gap. On HfO₂ H₂O removes a better-held molecule of the layer in about 10^-1 s (C₃H₉OSi* + H₂O → C₃H₁₀OSi + OH*, +0.5 eV). What that leaves can differ from the calculated gap. On HfO₂ one more molecule would still lower the free energy, by about 0.8 eV, so a real layer is probably denser, and may block better.", "without the inhibitor": "By r²SCAN+rVV10, on Mo(110) the precursor is taken up by reacting (GaMe₃ → GaMe₂* + Me*), at about 10^4 s⁻¹. On Mo(110) DFT didn't search for a barrier on the way to that path's start, so the rate may be too high. On HfO₂ the precursor is taken up by reacting (O–H* + GaMe₃ → O–GaMe₂* + CH₄), at about 10^4 s⁻¹. Its calculated uptake is within tenfold on the two by r²SCAN+rVV10, but at least tenfold faster on Mo(110) by rev-vdW-DF2 and optB88-vdW. It's over 1 s⁻¹ on both by all 3 methods."}}, "run_times": {"about": "Measured hours of all the calculations that this pair draws on, most of which other records share. A card is a GPU.", "programs": ["dft", "dft", "PET-MAD-S 1.6.0", "simple-dftd3 1.7"], "r²SCAN+rVV10": {"core_hours": 1609.87}, "rev-vdW-DF2": {"core_hours": 162.63}, "optB88-vdW": {"core_hours": 184.16}, "HSE06-D3(BJ)": {"core_hours": 88.46, "card_hours": 0.21}, "ωB97M-V": {"core_hours": 317.23, "card_hours": 0.46}, "searches, and other runs": {"core_hours": 662.18, "card_hours": 0.26}}}